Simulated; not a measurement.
{"formula": "Ca2Cu2Ga", "space_group": "Immm", "property": "shifts of the vibrations at Γ with pressure", "method": {"name": "harmonic modes at Γ, from force constants by perturbation theory in r²SCAN, in cells with 2% less and more volume, with the shape and atoms relaxed", "program": "The DFT code, with our own scripts for the modes and their slopes", "known_error": "In our only test on a metal, Sb, the slope was nearly twice the measured one, while in 14 insulators without moments, half of 62 measured slopes, all under 10 cm⁻¹ per GPa, were met within 0.4."}, "notes": ["A Grüneisen parameter is −d ln ν/d ln V, and a slope is that times the frequency over the bulk modulus, both at zero pressure and 0 K.", "In our tests, two codes' Grüneisen parameters differed by up to 0.15 for lines above 170 cm⁻¹, and mostly by up to 0.4 for those from 90 to 150, and none under 90 was compared. For a line near 90 cm⁻¹ that pressure softens fast, they were −5.9 and −4.4.", "In our tests on 20 non-magnetic metals in r²SCAN, 1.5 times the k-points along each axis changed the highest line's Grüneisen parameter by 3% or less in 18, and by 10 and 14% in the other two.", "The k-points can move a metal's low modes far: in our tests a denser mesh raised one by half in one metal, and made a large imaginary one real in another."], "caution": "Some of these results are doubtful; see the notes after them.", "values": {"highest_mode_slope_cm-1_per_GPa": 5.0, "highest_mode_gruneisen_parameter": 1.3, "least_gruneisen_parameter_of_modes_from_50_cm-1": 0.9, "modes": [{"frequency_cm-1": 104, "symmetry": "B1u", "allowed_in": "infrared", "gruneisen_parameter": 1.3, "slope_cm-1_per_GPa": 2.4, "kinetic_energy_and_motion": "Ga 73%, Cu 23%"}, {"frequency_cm-1": 110, "symmetry": "Ag", "allowed_in": "Raman", "gruneisen_parameter": 3.5, "slope_cm-1_per_GPa": 7.2, "kinetic_energy_and_motion": "Cu 84%, Ca 16%"}, {"frequency_cm-1": 128, "symmetry": "B1g", "allowed_in": "Raman", "gruneisen_parameter": 1.4, "slope_cm-1_per_GPa": 3.3, "kinetic_energy_and_motion": "Cu 100%"}, {"frequency_cm-1": 132, "symmetry": "B2u", "allowed_in": "infrared", "gruneisen_parameter": 1.0, "slope_cm-1_per_GPa": 2.4, "kinetic_energy_and_motion": "Cu 52%, Ca 39%"}, {"frequency_cm-1": 132, "symmetry": "B3g", "allowed_in": "Raman", "gruneisen_parameter": 0.9, "slope_cm-1_per_GPa": 2.2, "kinetic_energy_and_motion": "Cu 97%"}, {"frequency_cm-1": 138, "symmetry": "B3u", "allowed_in": "infrared", "gruneisen_parameter": 1.7, "slope_cm-1_per_GPa": 4.2, "kinetic_energy_and_motion": "Ca 70%, Ga 17%"}, {"frequency_cm-1": 171, "symmetry": "B1u", "allowed_in": "infrared", "gruneisen_parameter": 2.28, "slope_cm-1_per_GPa": 7.2, "kinetic_energy_and_motion": "Ca 67%, Cu 31%"}, {"frequency_cm-1": 172, "symmetry": "B2u", "allowed_in": "infrared", "gruneisen_parameter": 1.39, "slope_cm-1_per_GPa": 4.4, "kinetic_energy_and_motion": "Ga 66%, Ca 32%"}, {"frequency_cm-1": 173, "symmetry": "B2g", "allowed_in": "Raman", "gruneisen_parameter": 1.37, "slope_cm-1_per_GPa": 4.4, "kinetic_energy_and_motion": "Ca 100%"}, {"frequency_cm-1": 196, "symmetry": "B3u", "allowed_in": "infrared", "gruneisen_parameter": 1.33, "slope_cm-1_per_GPa": 4.8, "kinetic_energy_and_motion": "Ga 57%, Cu 41%"}, {"frequency_cm-1": 196, "symmetry": "Ag", "allowed_in": "Raman", "gruneisen_parameter": 1.7, "slope_cm-1_per_GPa": 6.2, "kinetic_energy_and_motion": "Ca 84%, Cu 16%"}, {"frequency_cm-1": 210, "symmetry": "B3g", "allowed_in": "Raman", "gruneisen_parameter": 1.3, "slope_cm-1_per_GPa": 5.0, "kinetic_energy_and_motion": "Ca 97%"}], "bulk_modulus_GPa": 54, "percent_change_of_axes_for_1_percent_of_volume": {"a": 0.22, "b": 0.32, "c": 0.46}}, "structure": {"cell": {"a": 4.264, "b": 5.358, "c": 8.969}, "sites": [["Ca", "4i", 0, 0, 0.3058], ["Cu", "4g", 0, 0.2529, 0], ["Ga", "2b", 0, 0.5, 0.5]], "relaxed_in": "r²SCAN", "starting_structure": "a calculated one from the Materials Project"}, "ground_state": {"method": "r²SCAN", "program": "dft", "energy_above_hull_meV_per_atom": 0, "magnetic_order": "none"}, "notes_on_the_results": {"notes": ["If it's really a metal, free electrons largely hide the infrared lines.", "A separate calculation of its harmonic spectrum, by frozen waves, found no imaginary mode at its own wavevectors."]}, "run_times": {"this_property": ["r²SCAN relaxation in a fixed cell, 6 runs (5 atoms, 864 k-points): from 6 s (3 steps) to 14 s (4 steps) on 16 vCPUs (AMD EPYC), summing to 61 s.", "r²SCAN DFPT Γ-point phonons with their ground state, 3 runs (5 atoms, 864 k-points): 3.7 to 5.3 min each on 16 vCPUs (AMD EPYC), summing to 14 min.", "Together these used 3.9 vCPU-hours."]}}